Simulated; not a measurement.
{"formula": "ScRu3C", "space_group": "Pm-3m", "property": "surface energy and work function", "of": {"face": "(1 1 0)", "terminations": ["ScRuC, with 2 Ru at 1.43 Å beneath it as cut", "2 Ru, with ScRuC at 1.43 Å beneath it as cut"]}, "method": {"name": "r²SCAN on a slab", "program": "dft", "known_error": "In our r²SCAN tests, work functions were 0.2 eV too low on average and up to 0.7 (37 faces of 16 crystals), and five elements' mean surface energies within 21% of measurement; compounds' are untested."}, "notes": ["The surface stress is rough: in our test on one face of a metal, it went from 0.8 to 1.9 N/m with the mesh and the thickness.", "The cut breaks 25.8 Ru–Ru (2.87 Å), 25.8 Sc–Ru (2.87 Å) and 8.6 Ru–C (2.03 Å) bonds per nm², for the two new faces together.", "The slab's two sides differ, so its energy and stress are their means, and any pair of numbers is in the order of the terminations.", "The slab is bare and stoichiometric. A learned potential (PET-OMat) chose its cut and starting positions, from which r²SCAN relaxed it, with its middle held. A reconstruction may have been missed, and no other thickness was tried."], "structure": {"cell": {"a": 4.056}, "sites": [["Sc", "1a", 0, 0, 0], ["Ru", "3c", 0, 0.5, 0.5], ["C", "1b", 0.5, 0.5, 0.5]], "relaxed_in": "r²SCAN", "starting_structure": "a calculated one from the Materials Project", "slab": {"atoms": 25, "thickness_A": 14.3, "surface_cell": {"a": 4.06, "b": 5.74, "gamma": 90.0}}}, "values": {"mean_surface_energy_J_per_m2": 2.67, "work_function_eV": [3.89, 4.38], "mean_tensile_surface_stress_averaged_over_directions_N_per_m": 1.8, "outer_atoms_move_out_from_slab_middle_A": [{"Sc": -0.24, "Ru": -0.18, "C": -0.01}, {"Ru": -0.17}]}, "ground_state": {"method": "r²SCAN", "program": "dft", "energy_above_hull_meV_per_atom": 0, "magnetic_order": "none"}, "notes_on_the_results": {"notes": ["Another cut of this face gives 2.67 J/m²."]}, "run_times": {"this_property": ["The learned potential PET-OMat, first guess at the structure, which DFT may not use (5 atoms): 8 s on 4 vCPUs (Intel Xeon).", "The learned potential PET-OMat, screening and relaxations of candidate slabs, 3 runs (at most 112 atoms): from 34 s (1 face) to 97 s (7 faces) on 16 vCPUs (AMD EPYC), summing to 2.8 min.", "r²SCAN relaxation in a fixed cell, 5 runs (cell with vacuum): from 19 s (20 atoms, 81 k-points, 5 steps) to 94 s (60 atoms, 28 k-points, 7 steps) on 16 vCPUs (AMD EPYC), summing to 4.3 min.", "r²SCAN single point, 7 runs: from 30 s (20 atoms, 196 k-points, cell with vacuum) to 95 s (60 atoms, 60 k-points, cell with vacuum) on 16 vCPUs (AMD EPYC), summing to 5.4 min.", "r²SCAN single point, 3 runs (5 atoms): from 15 s (3,136 k-points) to 54 s (3,220 k-points) on 4 vCPUs (AMD EPYC), summing to 98 s.", "Together these used 3.4 vCPU-hours.", "These runs were for 5 cuts of its faces together."]}}